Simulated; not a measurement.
{"material": "amorphous Si₀.₆Ga₀.₄O₁.₈ on 4H-SiC", "family": "amorphous insulators on GaN and silicon carbide", "design": {"channel": "4H-SiC", "host": "Si", "guest": "Ga", "share": 0.4, "nitrogen": 0}, "what": "one periodic stack of amorphous Si₀.₆Ga₀.₄O₁.₈ and 4H-SiC(0001), with two interfaces", "formula": "Ga16C120H24O84Si144", "method": "Quenched from the melt with the learned potential PET-MAD, and partly relaxed in r²SCAN with the channel's inner planes held. The barriers use this stack's line-up, HSE06 edges for the channel, and dielectric-dependent PBE0 edges for the vibrating glass. The channel is two mirrored halves, whose backs are capped with hydrogen and face each other across a gap.", "check_against_measurements": {"summary": "Barriers for holes were compared with 18 photoemission values from three groups, mostly of simple oxides on GaN. A change of insulator within one group's values was 0.63 eV off, against 1.03 eV for predicting no change, but among the metal oxides alone it was hardly better than predicting no change. Barriers for electrons failed the same check (1.6 eV off, no better than no change), and oxynitrides, the interface's own dipole and the other properties are unchecked.", "properties": {"barrier for holes": {"bar": "missed, with an error in a change of 0.63 eV, where 0.5 was allowed and predicting no change gives 1.03", "least_change_taken_as_resolved": "0.65 eV"}}, "failed": {"barrier for electrons": "an error in a change of 1.63 eV, against a bar of 0.50 and 1.60 for predicting no change"}}, "known_limit": "Against 12 measured cases on GaN and SiC, ten of this method's conduction edges were within about 0.8 eV, as often high as low. MgO's was about 3 eV too low, and that of an oxide of Al and Ti 1.5 eV too high. So a change in the barrier for electrons between insulators was no better than predicting none.", "caveats": ["By our own rule, a cell is partly crystallised if its cations' strongest Bragg peak is over half a perfect crystal's. Glassy ones have 0.15 to 0.4 of it, and some lie between.", "The hybrid's gaps of these glasses can miss those of real films by about 2 eV either way. Silica's is 9.9 eV against a measured 8.9 (Afanas'ev and Stesmans, 2000), and MgO's barriers on GaN are 2.3 eV for holes and 0.1 for electrons, against a measured 1.2 and 2.8 (Supardan and colleagues, 2019)."], "against_photoemission": "This very pair wasn't compared. In the check's SiO₂ on 4H-SiC, the insulator's conduction edge over the channel's valence edge is 0.13 eV above one group's measured value, and the barrier for holes is 0.88 eV above one group's measured value. This design may miss by another amount.", "quench_ps": 13.8, "partly_crystallised": false, "strongest_bragg_peak_of_the_cations": 0.202, "barriers_ev": {"electrons": 1.375, "holes": 2.807}, "r2scan_gap_at_one_k_point_ev": 1.708, "largest_force_left_ev_angstrom": 0.093, "structure_from_learned_potential": {"lattice_angstrom": [[9.228, 5.328, 0.0], [-9.228, 5.328, 0.0], [0.0, 0.0, 47.234]], "sites_fractional": [["Si", 0.9974, 0.4996, 0.5812], ["Si", 0.1736, 0.8357, 0.5811], ["Si", 0.0023, 0.0, 0.5813], ["Si", 0.1717, 0.3343, 0.5798], ["Si", 0.3356, 0.6678, 0.5805], ["Si", 0.3344, 0.1684, 0.5796], ["Si", 0.4992, 0.4997, 0.5795], ["Si", 0.6629, 0.8324, 0.5801], ["Si", 0.5002, 0.9989, 0.5784], ["Si", 0.6698, 0.3414, 0.5801], ["Si", 0.8401, 0.6783, 0.5829], ["Si", 0.8345, 0.1669, 0.5732], ["C", 0.1657, 0.6641, 0.5679], ["C", 0.3357, 0.0032, 0.5664], ["C", 0.1658, 0.1659, 0.5667], ["C", 0.334, 0.5008, 0.566], ["C", 0.5001, 0.8334, 0.5655], ["C", 0.502, 0.3342, 0.5664], ["C", 0.6687, 0.6676, 0.5679], ["C", 0.8338, 0.9991, 0.5672], ["C", 0.6693, 0.1715, 0.5669], ["C", 0.836, 0.5075, 0.5677], ["C", 0.0049, 0.8368, 0.5674], ["C", 0.0028, 0.3347, 0.5676], ["Si", 0.1661, 0.6662, 0.5275], ["Si", 0.3328, 0.0002, 0.5268], ["Si", 0.1666, 0.166, 0.5269], ["Si", 0.3337, 0.5003, 0.5267], ["Si", 0.4993, 0.8323, 0.5265], ["Si", 0.5004, 0.3336, 0.5267], ["Si", 0.6669, 0.6663, 0.5274], ["Si", 0.8334, 0.9992, 0.5263], ["Si", 0.6667, 0.1676, 0.5261], ["Si", 0.834, 0.5029, 0.5274], ["Si", 0.001, 0.8337, 0.5275], ["Si", 0.0014, 0.3344, 0.5264], ["C", 0.1667, 0.5, 0.5137], ["C", 0.3333, 0.8333, 0.5137], ["C", 0.1667, 1.0, 0.5137], ["C", 0.3333, 0.3333, 0.5137], ["C", 0.5, 0.6667, 0.5137], ["C", 0.5, 0.1667, 0.5137], ["C", 0.6667, 0.5, 0.5137], ["C", 0.8333, 0.8333, 0.5137], ["C", 0.6667, 1.0, 0.5137], ["C", 0.8333, 0.3333, 0.5137], ["C", 0.0, 0.6667, 0.5137], ["C", 0.0, 0.1667, 0.5137], ["Si", 0.1667, 0.5, 0.4736], ["Si", 0.3333, 0.8333, 0.4736], ["Si", 0.1667, 1.0, 0.4736], ["Si", 0.3333, 0.3333, 0.4736], ["Si", 0.5, 0.6667, 0.4736], ["Si", 0.5, 0.1667, 0.4736], ["Si", 0.6667, 0.5, 0.4736], ["Si", 0.8333, 0.8333, 0.4736], ["Si", 0.6667, 1.0, 0.4736], ["Si", 0.8333, 0.3333, 0.4736], ["Si", 0.0, 0.6667, 0.4736], ["Si", 0.0, 0.1667, 0.4736], ["C", 0.1667, 0.6667, 0.4602], ["C", 0.3333, 0.0, 0.4602], ["C", 0.1667, 0.1667, 0.4602], ["C", 0.3333, 0.5, 0.4602], ["C", 0.5, 0.8333, 0.4602], ["C", 0.5, 0.3333, 0.4602], ["C", 0.6667, 0.6667, 0.4602], ["C", 0.8333, 0.0, 0.4602], ["C", 0.6667, 0.1667, 0.4602], ["C", 0.8333, 0.5, 0.4602], ["C", 0.0, 0.8333, 0.4602], ["C", 0.0, 0.3333, 0.4602], ["Si", 0.1667, 0.6667, 0.4202], ["Si", 0.3333, 0.0, 0.4202], ["Si", 0.1667, 0.1667, 0.4202], ["Si", 0.3333, 0.5, 0.4202], ["Si", 0.5, 0.8333, 0.4202], ["Si", 0.5, 0.3333, 0.4202], ["Si", 0.6667, 0.6667, 0.4202], ["Si", 0.8333, 0.0, 0.4202], ["Si", 0.6667, 0.1667, 0.4202], ["Si", 0.8333, 0.5, 0.4202], ["Si", 0.0, 0.8333, 0.4202], ["Si", 0.0, 0.3333, 0.4202], ["C", 1.0, 0.5, 0.407], ["C", 0.1667, 0.8333, 0.407], ["C", 0.0, 0.0, 0.407], ["C", 0.1667, 0.3333, 0.407], ["C", 0.3333, 0.6667, 0.407], ["C", 0.3333, 0.1667, 0.407], ["C", 0.5, 0.5, 0.407], ["C", 0.6667, 0.8333, 0.407], ["C", 0.5, 1.0, 0.407], ["C", 0.6667, 0.3333, 0.407], ["C", 0.8333, 0.6667, 0.407], ["C", 0.8333, 0.1667, 0.407], ["Si", 1.0, 0.5, 0.367], ["Si", 0.1667, 0.8333, 0.367], ["Si", 0.0, 0.0, 0.367], ["Si", 0.1667, 0.3333, 0.367], ["Si", 0.3333, 0.6667, 0.367], ["Si", 0.3333, 0.1667, 0.367], ["Si", 0.5, 0.5, 0.367], ["Si", 0.6667, 0.8333, 0.367], ["Si", 0.5, 1.0, 0.367], ["Si", 0.6667, 0.3333, 0.367], ["Si", 0.8333, 0.6667, 0.367], ["Si", 0.8333, 0.1667, 0.367], ["C", 0.1667, 0.6667, 0.3536], ["C", 0.3333, 0.0, 0.3536], ["C", 0.1667, 0.1667, 0.3536], ["C", 0.3333, 0.5, 0.3536], ["C", 0.5, 0.8333, 0.3536], ["C", 0.5, 0.3333, 0.3536], ["C", 0.6667, 0.6667, 0.3536], ["C", 0.8333, 0.0, 0.3536], ["C", 0.6667, 0.1667, 0.3536], ["C", 0.8333, 0.5, 0.3536], ["C", 0.0, 0.8333, 0.3536], ["C", 0.0, 0.3333, 0.3536], ["H", 0.1667, 0.6667, 0.3309], ["H", 0.3333, 0.0, 0.3309], ["H", 0.1667, 0.1667, 0.3309], ["H", 0.3333, 0.5, 0.3309], ["H", 0.5, 0.8333, 0.3309], ["H", 0.5, 0.3333, 0.3309], ["H", 0.6667, 0.6667, 0.3309], ["H", 0.8333, 0.0, 0.3309], ["H", 0.6667, 0.1667, 0.3309], ["H", 0.8333, 0.5, 0.3309], ["H", 0.0, 0.8333, 0.3309], ["H", 0.0, 0.3333, 0.3309], ["Si", 0.9992, 0.501, 0.0001], ["Si", 0.1584, 0.8299, 0.9975], ["Si", 0.0012, 0.0048, 0.0008], ["Si", 0.1695, 0.3355, 0.0014], ["Si", 0.3341, 0.668, 0.9989], ["Si", 0.3341, 0.1681, 1.0], ["Si", 0.501, 0.5049, 1.0], ["Si", 0.6722, 0.8457, 0.0], ["Si", 0.5003, 0.0003, 0.9992], ["Si", 0.6683, 0.335, 0.0006], ["Si", 0.8267, 0.6673, 0.9986], ["Si", 0.8365, 0.1732, 0.0029], ["C", 0.1668, 0.6693, 0.0121], ["C", 0.3299, 0.9972, 0.0117], ["C", 0.1679, 0.1677, 0.0139], ["C", 0.3353, 0.5031, 0.0136], ["C", 0.5008, 0.8347, 0.0127], ["C", 0.501, 0.337, 0.013], ["C", 0.6662, 0.673, 0.0128], ["C", 0.8365, 0.0061, 0.0148], ["C", 0.6662, 0.1672, 0.0138], ["C", 0.8336, 0.5047, 0.0131], ["C", 0.9962, 0.8336, 0.012], ["C", 0.0024, 0.3375, 0.0144], ["Si", 0.1669, 0.6677, 0.0526], ["Si", 0.3322, 0.9987, 0.0525], ["Si", 0.1668, 0.1666, 0.0535], ["Si", 0.334, 0.5008, 0.0534], ["Si", 0.5, 0.8333, 0.0529], ["Si", 0.5001, 0.3341, 0.0531], ["Si", 0.6665, 0.6678, 0.0531], ["Si", 0.8338, 0.0008, 0.0541], ["Si", 0.6662, 0.1665, 0.0536], ["Si", 0.8335, 0.5014, 0.0531], ["Si", 0.9994, 0.8329, 0.0527], ["Si", 0.0004, 0.3342, 0.0539], ["C", 0.1667, 0.5, 0.0665], ["C", 0.3333, 0.8333, 0.0665], ["C", 0.1667, 1.0, 0.0665], ["C", 0.3333, 0.3333, 0.0665], ["C", 0.5, 0.6667, 0.0665], ["C", 0.5, 0.1667, 0.0665], ["C", 0.6667, 0.5, 0.0665], ["C", 0.8333, 0.8333, 0.0665], ["C", 0.6667, 1.0, 0.0665], ["C", 0.8333, 0.3333, 0.0665], ["C", 0.0, 0.6667, 0.0665], ["C", 0.0, 0.1667, 0.0665], ["Si", 0.1667, 0.5, 0.1066], ["Si", 0.3333, 0.8333, 0.1066], ["Si", 0.1667, 1.0, 0.1066], ["Si", 0.3333, 0.3333, 0.1066], ["Si", 0.5, 0.6667, 0.1066], ["Si", 0.5, 0.1667, 0.1066], ["Si", 0.6667, 0.5, 0.1066], ["Si", 0.8333, 0.8333, 0.1066], ["Si", 0.6667, 1.0, 0.1066], ["Si", 0.8333, 0.3333, 0.1066], ["Si", 0.0, 0.6667, 0.1066], ["Si", 0.0, 0.1667, 0.1066], ["C", 0.1667, 0.6667, 0.12], ["C", 0.3333, 0.0, 0.12], ["C", 0.1667, 0.1667, 0.12], ["C", 0.3333, 0.5, 0.12], ["C", 0.5, 0.8333, 0.12], ["C", 0.5, 0.3333, 0.12], ["C", 0.6667, 0.6667, 0.12], ["C", 0.8333, 0.0, 0.12], ["C", 0.6667, 0.1667, 0.12], ["C", 0.8333, 0.5, 0.12], ["C", 0.0, 0.8333, 0.12], ["C", 0.0, 0.3333, 0.12], ["Si", 0.1667, 0.6667, 0.1599], ["Si", 0.3333, 0.0, 0.1599], ["Si", 0.1667, 0.1667, 0.1599], ["Si", 0.3333, 0.5, 0.1599], ["Si", 0.5, 0.8333, 0.1599], ["Si", 0.5, 0.3333, 0.1599], ["Si", 0.6667, 0.6667, 0.1599], ["Si", 0.8333, 0.0, 0.1599], ["Si", 0.6667, 0.1667, 0.1599], ["Si", 0.8333, 0.5, 0.1599], ["Si", 0.0, 0.8333, 0.1599], ["Si", 0.0, 0.3333, 0.1599], ["C", 1.0, 0.5, 0.1731], ["C", 0.1667, 0.8333, 0.1731], ["C", 0.0, 0.0, 0.1731], ["C", 0.1667, 0.3333, 0.1731], ["C", 0.3333, 0.6667, 0.1731], ["C", 0.3333, 0.1667, 0.1731], ["C", 0.5, 0.5, 0.1731], ["C", 0.6667, 0.8333, 0.1731], ["C", 0.5, 1.0, 0.1731], ["C", 0.6667, 0.3333, 0.1731], ["C", 0.8333, 0.6667, 0.1731], ["C", 0.8333, 0.1667, 0.1731], ["Si", 1.0, 0.5, 0.2132], ["Si", 0.1667, 0.8333, 0.2132], ["Si", 0.0, 0.0, 0.2132], ["Si", 0.1667, 0.3333, 0.2132], ["Si", 0.3333, 0.6667, 0.2132], ["Si", 0.3333, 0.1667, 0.2132], ["Si", 0.5, 0.5, 0.2132], ["Si", 0.6667, 0.8333, 0.2132], ["Si", 0.5, 1.0, 0.2132], ["Si", 0.6667, 0.3333, 0.2132], ["Si", 0.8333, 0.6667, 0.2132], ["Si", 0.8333, 0.1667, 0.2132], ["C", 0.1667, 0.6667, 0.2266], ["C", 0.3333, 0.0, 0.2266], ["C", 0.1667, 0.1667, 0.2266], ["C", 0.3333, 0.5, 0.2266], ["C", 0.5, 0.8333, 0.2266], ["C", 0.5, 0.3333, 0.2266], ["C", 0.6667, 0.6667, 0.2266], ["C", 0.8333, 0.0, 0.2266], ["C", 0.6667, 0.1667, 0.2266], ["C", 0.8333, 0.5, 0.2266], ["C", 0.0, 0.8333, 0.2266], ["C", 0.0, 0.3333, 0.2266], ["H", 0.1667, 0.6667, 0.2492], ["H", 0.3333, 0.0, 0.2492], ["H", 0.1667, 0.1667, 0.2492], ["H", 0.3333, 0.5, 0.2492], ["H", 0.5, 0.8333, 0.2492], ["H", 0.5, 0.3333, 0.2492], ["H", 0.6667, 0.6667, 0.2492], ["H", 0.8333, 0.0, 0.2492], ["H", 0.6667, 0.1667, 0.2492], ["H", 0.8333, 0.5, 0.2492], ["H", 0.0, 0.8333, 0.2492], ["H", 0.0, 0.3333, 0.2492], ["O", 0.1933, 0.8389, 0.6143], ["Si", 0.7343, 0.4571, 0.6876], ["O", 0.1194, 0.6715, 0.9131], ["O", 0.6815, 0.3187, 0.8657], ["O", 0.8536, 0.1734, 0.9666], ["O", 0.1441, 0.2564, 0.8732], ["Ga", 0.5086, 0.7396, 0.6366], ["O", 0.8112, 0.9862, 0.866], ["O", 0.2379, 0.0679, 0.8703], ["O", 0.9869, 0.0117, 0.9659], ["Ga", 0.9343, 0.1455, 0.8843], ["Si", 0.2853, 0.2322, 0.8778], ["O", 0.3361, 0.6614, 0.9645], ["O", 0.4616, 0.5935, 0.8147], ["O", 0.9283, 0.2979, 0.8692], ["Ga", 0.7373, 0.156, 0.7071], ["Ga", 0.457, 0.1424, 0.6951], ["O", 0.5024, 0.9946, 0.6118], ["Ga", 0.9536, 0.3456, 0.9421], ["O", 0.4862, 0.8212, 0.8262], ["Si", 0.0995, 0.9073, 0.8729], ["O", 0.2788, 0.8023, 0.6789], ["O", 0.375, 0.5531, 0.9091], ["O", 0.3472, 0.6694, 0.6143], ["O", 0.8145, 0.2068, 0.7859], ["O", 0.8567, 0.7091, 0.6175], ["O", 0.1887, 0.3321, 0.6143], ["O", 0.7902, 0.038, 0.6928], ["O", 0.068, 0.8826, 0.6584], ["O", 0.4743, 0.7605, 0.7701], ["Si", 0.8369, 0.3355, 0.7633], ["O", 0.5064, 0.8499, 0.9058], ["O", 0.333, 0.1911, 0.6141], ["O", 0.5191, 0.0049, 0.7095], ["O", 0.1581, 0.0399, 0.7601], ["O", 0.9325, 0.0696, 0.7612], ["O", 0.6461, 0.484, 0.9199], ["Si", 0.942, 0.1628, 0.7889], ["O", 0.5538, 0.6884, 0.8694], ["Ga", 0.2812, 0.4946, 0.9446], ["Ga", 0.3535, 0.1393, 0.9306], ["O", 0.0917, 0.3167, 0.7923], ["O", 0.5911, 0.5431, 0.759], ["O", 0.775, 0.2142, 0.6434], ["Ga", 0.4333, 0.5856, 0.7399], ["O", 0.5103, 0.999, 0.9654], ["Si", 0.4004, 0.6969, 0.8016], ["O", 0.5441, 0.8963, 0.662], ["O", 0.25, 0.4958, 0.7528], ["O", 0.7015, 0.7682, 0.7143], ["Si", 0.4359, 0.8431, 0.6898], ["Si", 0.5817, 0.4026, 0.7767], ["O", 0.9946, 0.4912, 0.966], ["Ga", 0.578, 0.3688, 0.844], ["Si", 0.8541, 0.0255, 0.9523], ["Si", 0.1089, 0.6502, 0.8781], ["O", 0.3314, 0.1709, 0.9663], ["O", 0.706, 0.3706, 0.7644], ["Ga", 0.2382, 0.8962, 0.6509], ["O", 0.6794, 0.3304, 0.9671], ["Ga", 0.4357, 0.8768, 0.747], ["O", 0.8062, 0.5536, 0.7146], ["O", 0.6208, 0.4383, 0.8098], ["Ga", 0.5851, 0.0744, 0.6443], ["Si", 0.1307, 0.8128, 0.9284], ["O", 0.8276, 0.348, 0.9139], ["Ga", 0.4825, 0.9681, 0.9283], ["Si", 0.5238, 0.7104, 0.902], ["Si", 0.3323, 0.3334, 0.6275], ["Si", 0.8401, 0.3754, 0.8785], ["Si", 0.1413, 0.4738, 0.7779], ["O", 0.4241, 0.2579, 0.7723], ["O", 0.2068, 0.5876, 0.8661], ["O", 0.9033, 0.8008, 0.7591], ["O", 0.6656, 0.8353, 0.614], ["O", 0.3396, 0.3421, 0.6611], ["O", 0.608, 0.4779, 0.6736], ["O", 0.3463, 0.1528, 0.7205], ["O", 0.1731, 0.3382, 0.9673], ["O", 0.982, 0.8939, 0.8504], ["O", 0.2951, 0.9443, 0.9234], ["Ga", 0.6632, 0.333, 0.9299], ["O", 0.5088, 0.5208, 0.9644], ["O", 0.881, 0.0829, 0.9207], ["O", 0.8469, 0.4792, 0.6621], ["O", 0.8498, 0.2802, 0.7325], ["O", 0.9679, 0.4641, 0.6153], ["O", 0.1188, 0.808, 0.9627], ["O", 0.5281, 0.1571, 0.9171], ["O", 0.682, 0.3526, 0.6146], ["O", 0.8229, 0.8533, 0.6632], ["O", 0.2272, 0.6124, 0.7997], ["O", 0.4231, 0.4671, 0.7119], ["Si", 0.8236, 0.9064, 0.6962], ["O", 0.7298, 0.7948, 0.8257], ["Si", 0.4608, 0.4852, 0.6794], ["O", 0.1601, 0.8031, 0.8632], ["Si", 0.6542, 0.5978, 0.9429], ["O", 0.9763, 0.967, 0.7138], ["O", 0.7054, 0.8893, 0.9655], ["O", 0.3151, 0.2587, 0.9112], ["O", 0.4216, 0.7476, 0.7181], ["O", 0.9331, 0.0673, 0.8162], ["Si", 0.9927, 0.9666, 0.7484], ["Ga", 0.7619, 0.666, 0.7371], ["Ga", 0.1992, 0.4437, 0.8858], ["O", 0.9372, 0.5462, 0.8718], ["O", 0.4651, 0.6274, 0.6671], ["O", 0.1118, 0.401, 0.9205], ["O", 0.9944, 0.4769, 0.7696], ["O", 0.6566, 0.2752, 0.6935], ["O", 0.0435, 0.8673, 0.9066], ["Si", 0.9337, 0.8557, 0.6392], ["O", 0.4759, 0.4778, 0.6139], ["O", 0.3797, 0.9927, 0.7615], ["Si", 0.3281, 0.1106, 0.7537], ["O", 0.4211, 0.0789, 0.6587], ["Si", 0.8216, 0.3802, 0.6347], ["Si", 0.866, 0.9378, 0.8388], ["Si", 0.5652, 0.7272, 0.8365], ["O", 0.9876, 0.9899, 0.6156], ["O", 0.6471, 0.7189, 0.9233], ["O", 0.4134, 0.3442, 0.858], ["O", 0.7967, 0.6603, 0.9637]]}, "structure_after_r2scan": {"lattice_angstrom": [[9.228, 5.328, 0.0], [-9.228, 5.328, 0.0], [0.0, 0.0, 47.234]], "sites_fractional": [["Si", 0.9954, 0.4973, 0.5813], ["Si", 0.1722, 0.834, 0.5812], ["Si", 0.9995, 0.9977, 0.5809], ["Si", 0.1696, 0.3319, 0.5797], ["Si", 0.3355, 0.6653, 0.5815], ["Si", 0.3322, 0.1651, 0.5794], ["Si", 0.4971, 0.4961, 0.5796], ["Si", 0.6617, 0.8308, 0.5807], ["Si", 0.4985, 0.9968, 0.5791], ["Si", 0.6674, 0.3386, 0.5796], ["Si", 0.8396, 0.6756, 0.5827], ["Si", 0.8325, 0.1647, 0.5738], ["C", 0.1653, 0.6622, 0.5685], ["C", 0.3345, 0.001, 0.5665], ["C", 0.1642, 0.1638, 0.5666], ["C", 0.3328, 0.4991, 0.5662], ["C", 0.4987, 0.8317, 0.5661], ["C", 0.4999, 0.3317, 0.5663], ["C", 0.6671, 0.6654, 0.5684], ["C", 0.8318, 0.9974, 0.5672], ["C", 0.6674, 0.1689, 0.5669], ["C", 0.8346, 0.5052, 0.5676], ["C", 0.004, 0.8351, 0.5673], ["C", 0.0012, 0.3327, 0.5676], ["Si", 0.1661, 0.6657, 0.5278], ["Si", 0.3328, 0.9998, 0.5269], ["Si", 0.1662, 0.1655, 0.5269], ["Si", 0.3335, 0.5002, 0.5269], ["Si", 0.499, 0.8319, 0.5269], ["Si", 0.5001, 0.3333, 0.5267], ["Si", 0.6665, 0.6658, 0.5277], ["Si", 0.8329, 0.999, 0.5264], ["Si", 0.6663, 0.1669, 0.5262], ["Si", 0.834, 0.5026, 0.5274], ["Si", 0.0011, 0.8335, 0.5275], ["Si", 0.001, 0.3338, 0.5264], ["C", 0.1667, 0.5, 0.5137], ["C", 0.3333, 0.8333, 0.5137], ["C", 0.1667, 1.0, 0.5137], ["C", 0.3333, 0.3333, 0.5137], ["C", 0.5, 0.6667, 0.5137], ["C", 0.5, 0.1667, 0.5137], ["C", 0.6667, 0.5, 0.5137], ["C", 0.8333, 0.8333, 0.5137], ["C", 0.6667, 1.0, 0.5137], ["C", 0.8333, 0.3333, 0.5137], ["C", 0.0, 0.6667, 0.5137], ["C", 0.0, 0.1667, 0.5137], ["Si", 0.1667, 0.5, 0.4736], ["Si", 0.3333, 0.8333, 0.4736], ["Si", 0.1667, 1.0, 0.4736], ["Si", 0.3333, 0.3333, 0.4736], ["Si", 0.5, 0.6667, 0.4736], ["Si", 0.5, 0.1667, 0.4736], ["Si", 0.6667, 0.5, 0.4736], ["Si", 0.8333, 0.8333, 0.4736], ["Si", 0.6667, 1.0, 0.4736], ["Si", 0.8333, 0.3333, 0.4736], ["Si", 0.0, 0.6667, 0.4736], ["Si", 0.0, 0.1667, 0.4736], ["C", 0.1667, 0.6667, 0.4602], ["C", 0.3333, 0.0, 0.4602], ["C", 0.1667, 0.1667, 0.4602], ["C", 0.3333, 0.5, 0.4602], ["C", 0.5, 0.8333, 0.4602], ["C", 0.5, 0.3333, 0.4602], ["C", 0.6667, 0.6667, 0.4602], ["C", 0.8333, 0.0, 0.4602], ["C", 0.6667, 0.1667, 0.4602], ["C", 0.8333, 0.5, 0.4602], ["C", 0.0, 0.8333, 0.4602], ["C", 0.0, 0.3333, 0.4602], ["Si", 0.1667, 0.6667, 0.4202], ["Si", 0.3333, 0.0, 0.4202], ["Si", 0.1667, 0.1667, 0.4202], ["Si", 0.3333, 0.5, 0.4202], ["Si", 0.5, 0.8333, 0.4202], ["Si", 0.5, 0.3333, 0.4202], ["Si", 0.6667, 0.6667, 0.4202], ["Si", 0.8333, 0.0, 0.4202], ["Si", 0.6667, 0.1667, 0.4202], ["Si", 0.8333, 0.5, 0.4202], ["Si", 0.0, 0.8333, 0.4202], ["Si", 0.0, 0.3333, 0.4202], ["C", 1.0, 0.5, 0.407], ["C", 0.1667, 0.8333, 0.407], ["C", 0.0, 0.0, 0.407], ["C", 0.1667, 0.3333, 0.407], ["C", 0.3333, 0.6667, 0.407], ["C", 0.3333, 0.1667, 0.407], ["C", 0.5, 0.5, 0.407], ["C", 0.6667, 0.8333, 0.407], ["C", 0.5, 1.0, 0.407], ["C", 0.6667, 0.3333, 0.407], ["C", 0.8333, 0.6667, 0.407], ["C", 0.8333, 0.1667, 0.407], ["Si", 1.0, 0.5, 0.367], ["Si", 0.1667, 0.8333, 0.367], ["Si", 0.0, 0.0, 0.367], ["Si", 0.1667, 0.3333, 0.367], ["Si", 0.3333, 0.6667, 0.367], ["Si", 0.3333, 0.1667, 0.367], ["Si", 0.5, 0.5, 0.367], ["Si", 0.6667, 0.8333, 0.367], ["Si", 0.5, 1.0, 0.367], ["Si", 0.6667, 0.3333, 0.367], ["Si", 0.8333, 0.6667, 0.367], ["Si", 0.8333, 0.1667, 0.367], ["C", 0.1667, 0.6667, 0.3536], ["C", 0.3333, 0.0, 0.3536], ["C", 0.1667, 0.1667, 0.3536], ["C", 0.3333, 0.5, 0.3536], ["C", 0.5, 0.8333, 0.3536], ["C", 0.5, 0.3333, 0.3536], ["C", 0.6667, 0.6667, 0.3536], ["C", 0.8333, 0.0, 0.3536], ["C", 0.6667, 0.1667, 0.3536], ["C", 0.8333, 0.5, 0.3536], ["C", 0.0, 0.8333, 0.3536], ["C", 0.0, 0.3333, 0.3536], ["H", 0.1667, 0.6667, 0.3309], ["H", 0.3333, 0.0, 0.3309], ["H", 0.1667, 0.1667, 0.3309], ["H", 0.3333, 0.5, 0.3309], ["H", 0.5, 0.8333, 0.3309], ["H", 0.5, 0.3333, 0.3309], ["H", 0.6667, 0.6667, 0.3309], ["H", 0.8333, 0.0, 0.3309], ["H", 0.6667, 0.1667, 0.3309], ["H", 0.8333, 0.5, 0.3309], ["H", 0.0, 0.8333, 0.3309], ["H", 0.0, 0.3333, 0.3309], ["Si", 0.9982, 0.4983, 1.0], ["Si", 0.1581, 0.8272, 0.9977], ["Si", 0.0004, 0.0024, 0.0008], ["Si", 0.1679, 0.3335, 0.0016], ["Si", 0.3336, 0.6668, 0.9992], ["Si", 0.3334, 0.1666, 0.9997], ["Si", 0.5006, 0.5033, 0.0001], ["Si", 0.6708, 0.8425, 0.0002], ["Si", 0.4993, 0.9981, 0.9993], ["Si", 0.6674, 0.3325, 0.0006], ["Si", 0.8261, 0.6646, 0.9988], ["Si", 0.8352, 0.1702, 0.003], ["C", 0.1659, 0.667, 0.0123], ["C", 0.3293, 0.9959, 0.0116], ["C", 0.1672, 0.166, 0.0137], ["C", 0.3346, 0.5014, 0.0136], ["C", 0.5002, 0.8332, 0.0129], ["C", 0.5004, 0.3353, 0.0129], ["C", 0.6657, 0.6711, 0.0129], ["C", 0.8356, 0.0036, 0.0148], ["C", 0.6654, 0.1651, 0.0138], ["C", 0.833, 0.5024, 0.013], ["C", 0.9959, 0.8317, 0.0119], ["C", 0.0011, 0.335, 0.0145], ["Si", 0.1667, 0.6671, 0.0527], ["Si", 0.332, 0.9984, 0.0524], ["Si", 0.1667, 0.1663, 0.0534], ["Si", 0.334, 0.5005, 0.0533], ["Si", 0.4999, 0.8329, 0.053], ["Si", 0.4999, 0.3338, 0.053], ["Si", 0.6664, 0.6675, 0.0531], ["Si", 0.8336, 0.0004, 0.0541], ["Si", 0.6661, 0.166, 0.0535], ["Si", 0.8334, 0.5009, 0.053], ["Si", 0.9992, 0.8326, 0.0527], ["Si", 0.0002, 0.3338, 0.0539], ["C", 0.1667, 0.5, 0.0665], ["C", 0.3333, 0.8333, 0.0665], ["C", 0.1667, 1.0, 0.0665], ["C", 0.3333, 0.3333, 0.0665], ["C", 0.5, 0.6667, 0.0665], ["C", 0.5, 0.1667, 0.0665], ["C", 0.6667, 0.5, 0.0665], ["C", 0.8333, 0.8333, 0.0665], ["C", 0.6667, 1.0, 0.0665], ["C", 0.8333, 0.3333, 0.0665], ["C", 0.0, 0.6667, 0.0665], ["C", 0.0, 0.1667, 0.0665], ["Si", 0.1667, 0.5, 0.1066], ["Si", 0.3333, 0.8333, 0.1066], ["Si", 0.1667, 1.0, 0.1066], ["Si", 0.3333, 0.3333, 0.1066], ["Si", 0.5, 0.6667, 0.1066], ["Si", 0.5, 0.1667, 0.1066], ["Si", 0.6667, 0.5, 0.1066], ["Si", 0.8333, 0.8333, 0.1066], ["Si", 0.6667, 1.0, 0.1066], ["Si", 0.8333, 0.3333, 0.1066], ["Si", 0.0, 0.6667, 0.1066], ["Si", 0.0, 0.1667, 0.1066], ["C", 0.1667, 0.6667, 0.12], ["C", 0.3333, 0.0, 0.12], ["C", 0.1667, 0.1667, 0.12], ["C", 0.3333, 0.5, 0.12], ["C", 0.5, 0.8333, 0.12], ["C", 0.5, 0.3333, 0.12], ["C", 0.6667, 0.6667, 0.12], ["C", 0.8333, 0.0, 0.12], ["C", 0.6667, 0.1667, 0.12], ["C", 0.8333, 0.5, 0.12], ["C", 0.0, 0.8333, 0.12], ["C", 0.0, 0.3333, 0.12], ["Si", 0.1667, 0.6667, 0.1599], ["Si", 0.3333, 0.0, 0.1599], ["Si", 0.1667, 0.1667, 0.1599], ["Si", 0.3333, 0.5, 0.1599], ["Si", 0.5, 0.8333, 0.1599], ["Si", 0.5, 0.3333, 0.1599], ["Si", 0.6667, 0.6667, 0.1599], ["Si", 0.8333, 0.0, 0.1599], ["Si", 0.6667, 0.1667, 0.1599], ["Si", 0.8333, 0.5, 0.1599], ["Si", 0.0, 0.8333, 0.1599], ["Si", 0.0, 0.3333, 0.1599], ["C", 1.0, 0.5, 0.1731], ["C", 0.1667, 0.8333, 0.1731], ["C", 0.0, 0.0, 0.1731], ["C", 0.1667, 0.3333, 0.1731], ["C", 0.3333, 0.6667, 0.1731], ["C", 0.3333, 0.1667, 0.1731], ["C", 0.5, 0.5, 0.1731], ["C", 0.6667, 0.8333, 0.1731], ["C", 0.5, 1.0, 0.1731], ["C", 0.6667, 0.3333, 0.1731], ["C", 0.8333, 0.6667, 0.1731], ["C", 0.8333, 0.1667, 0.1731], ["Si", 1.0, 0.5, 0.2132], ["Si", 0.1667, 0.8333, 0.2132], ["Si", 0.0, 0.0, 0.2132], ["Si", 0.1667, 0.3333, 0.2132], ["Si", 0.3333, 0.6667, 0.2132], ["Si", 0.3333, 0.1667, 0.2132], ["Si", 0.5, 0.5, 0.2132], ["Si", 0.6667, 0.8333, 0.2132], ["Si", 0.5, 1.0, 0.2132], ["Si", 0.6667, 0.3333, 0.2132], ["Si", 0.8333, 0.6667, 0.2132], ["Si", 0.8333, 0.1667, 0.2132], ["C", 0.1667, 0.6667, 0.2266], ["C", 0.3333, 0.0, 0.2266], ["C", 0.1667, 0.1667, 0.2266], ["C", 0.3333, 0.5, 0.2266], ["C", 0.5, 0.8333, 0.2266], ["C", 0.5, 0.3333, 0.2266], ["C", 0.6667, 0.6667, 0.2266], ["C", 0.8333, 0.0, 0.2266], ["C", 0.6667, 0.1667, 0.2266], ["C", 0.8333, 0.5, 0.2266], ["C", 0.0, 0.8333, 0.2266], ["C", 0.0, 0.3333, 0.2266], ["H", 0.1667, 0.6667, 0.2492], ["H", 0.3333, 0.0, 0.2492], ["H", 0.1667, 0.1667, 0.2492], ["H", 0.3333, 0.5, 0.2492], ["H", 0.5, 0.8333, 0.2492], ["H", 0.5, 0.3333, 0.2492], ["H", 0.6667, 0.6667, 0.2492], ["H", 0.8333, 0.0, 0.2492], ["H", 0.6667, 0.1667, 0.2492], ["H", 0.8333, 0.5, 0.2492], ["H", 0.0, 0.8333, 0.2492], ["H", 0.0, 0.3333, 0.2492], ["O", 0.1923, 0.837, 0.6145], ["Si", 0.7358, 0.425, 0.6906], ["O", 0.1321, 0.6588, 0.9142], ["O", 0.6759, 0.3251, 0.8704], ["O", 0.8526, 0.168, 0.9668], ["O", 0.1308, 0.2445, 0.873], ["Ga", 0.5111, 0.7235, 0.6377], ["O", 0.8222, 0.9527, 0.8685], ["O", 0.1884, 0.0338, 0.8668], ["O", 0.9851, 0.0082, 0.9659], ["Ga", 0.9244, 0.1269, 0.8836], ["Si", 0.2577, 0.1983, 0.8761], ["O", 0.3362, 0.6619, 0.9646], ["O", 0.4498, 0.5662, 0.8146], ["O", 0.8854, 0.2539, 0.867], ["Ga", 0.7261, 0.1141, 0.7121], ["Ga", 0.4711, 0.1774, 0.6937], ["O", 0.4976, 0.9938, 0.6126], ["Ga", 0.96, 0.3393, 0.9427], ["O", 0.4642, 0.792, 0.8226], ["Si", 0.0772, 0.8653, 0.8727], ["O", 0.2672, 0.8083, 0.6782], ["O", 0.3841, 0.5438, 0.9105], ["O", 0.3502, 0.6627, 0.6155], ["O", 0.7956, 0.1427, 0.7931], ["O", 0.8602, 0.7057, 0.6173], ["O", 0.1848, 0.3274, 0.6142], ["O", 0.7791, 0.0069, 0.6932], ["O", 0.0749, 0.9011, 0.6573], ["O", 0.4322, 0.7089, 0.767], ["Si", 0.8017, 0.2645, 0.7708], ["O", 0.506, 0.8405, 0.9061], ["O", 0.328, 0.1834, 0.6141], ["O", 0.5149, 0.9779, 0.7131], ["O", 0.1486, 0.0084, 0.7588], ["O", 0.9148, 0.021, 0.7641], ["O", 0.6412, 0.4734, 0.9208], ["Si", 0.9346, 0.1153, 0.792], ["O", 0.543, 0.6776, 0.8684], ["Ga", 0.2827, 0.4951, 0.9455], ["Ga", 0.3522, 0.1285, 0.931], ["O", 0.0781, 0.2762, 0.7916], ["O", 0.5966, 0.4903, 0.7592], ["O", 0.7747, 0.2046, 0.6404], ["Ga", 0.3506, 0.555, 0.7348], ["O", 0.5067, 0.994, 0.9655], ["Si", 0.3768, 0.6564, 0.8004], ["O", 0.5292, 0.8754, 0.663], ["O", 0.1739, 0.4595, 0.749], ["O", 0.6938, 0.7351, 0.7144], ["Si", 0.4187, 0.8392, 0.6899], ["Si", 0.5669, 0.3552, 0.7788], ["O", 0.9941, 0.4858, 0.9659], ["Ga", 0.5633, 0.3447, 0.8458], ["Si", 0.8513, 0.0197, 0.9524], ["Si", 0.1192, 0.6321, 0.8793], ["O", 0.3306, 0.1706, 0.966], ["O", 0.6585, 0.2765, 0.7691], ["Ga", 0.2429, 0.9107, 0.65], ["O", 0.6765, 0.3254, 0.9672], ["Ga", 0.4209, 0.8543, 0.7465], ["O", 0.8102, 0.5331, 0.7154], ["O", 0.6144, 0.4037, 0.8113], ["Ga", 0.5881, 0.0605, 0.6451], ["Si", 0.1316, 0.7967, 0.9288], ["O", 0.8303, 0.3377, 0.9149], ["Ga", 0.4803, 0.9585, 0.9286], ["Si", 0.5273, 0.7037, 0.9018], ["Si", 0.326, 0.3252, 0.6271], ["Si", 0.8348, 0.3591, 0.8795], ["Si", 0.0999, 0.429, 0.7796], ["O", 0.3993, 0.223, 0.7762], ["O", 0.2174, 0.5711, 0.8668], ["O", 0.8974, 0.7643, 0.7592], ["O", 0.6635, 0.8339, 0.6147], ["O", 0.3284, 0.3267, 0.661], ["O", 0.5659, 0.3932, 0.6838], ["O", 0.3576, 0.1358, 0.7227], ["O", 0.1696, 0.3375, 0.9674], ["O", 0.9463, 0.8147, 0.8506], ["O", 0.2926, 0.9338, 0.9229], ["Ga", 0.6648, 0.325, 0.9299], ["O", 0.508, 0.5212, 0.9644], ["O", 0.877, 0.077, 0.9208], ["O", 0.8271, 0.4622, 0.6616], ["O", 0.8322, 0.2186, 0.7404], ["O", 0.9634, 0.4614, 0.6154], ["O", 0.1197, 0.8005, 0.963], ["O", 0.527, 0.1483, 0.9177], ["O", 0.6768, 0.3493, 0.6142], ["O", 0.8169, 0.8305, 0.6632], ["O", 0.2042, 0.5649, 0.8003], ["O", 0.39, 0.4475, 0.7123], ["Si", 0.8138, 0.8755, 0.6966], ["O", 0.7143, 0.7804, 0.8245], ["Si", 0.4494, 0.4578, 0.6812], ["O", 0.1664, 0.7852, 0.8647], ["Si", 0.654, 0.592, 0.943], ["O", 0.9657, 0.9388, 0.7145], ["O", 0.7028, 0.8838, 0.9656], ["O", 0.292, 0.2231, 0.9092], ["O", 0.3764, 0.7189, 0.7154], ["O", 0.9519, 0.0323, 0.8192], ["Si", 0.9816, 0.9295, 0.7488], ["Ga", 0.7468, 0.6307, 0.7388], ["Ga", 0.216, 0.4317, 0.8873], ["O", 0.9488, 0.5263, 0.8728], ["O", 0.5031, 0.6079, 0.6659], ["O", 0.1163, 0.3974, 0.9203], ["O", 0.9432, 0.4189, 0.7789], ["O", 0.6747, 0.2481, 0.6962], ["O", 0.0323, 0.8341, 0.9069], ["Si", 0.9332, 0.8533, 0.6386], ["O", 0.471, 0.4691, 0.6141], ["O", 0.3658, 0.9623, 0.7643], ["Si", 0.3202, 0.0835, 0.7553], ["O", 0.4339, 0.0816, 0.6603], ["Si", 0.8145, 0.3704, 0.6335], ["Si", 0.8612, 0.8971, 0.8402], ["Si", 0.55, 0.7083, 0.835], ["O", 0.9791, 0.9858, 0.6151], ["O", 0.6542, 0.7145, 0.9222], ["O", 0.3903, 0.3083, 0.8569], ["O", 0.7954, 0.6554, 0.9639]]}, "definitions": "The barrier for holes is the channel's valence edge less the insulator's, and that for electrons is the insulator's conduction edge less the channel's. By our own rule, the glass's valence edge passes over one filled level for every 20 anions, which in oxides usually puts it 0.2 to 0.7 eV under the highest, and with nitrogen can put it further. Its conduction edge passes over up to as many empty levels that are spread over fewer than ten atoms.", "run_times": ["r²SCAN and HSE06 on the channel's crystal (8 atoms): 8 s on 16 vCPUs (Intel Xeon).", "melt, quench and vibrations of the glass with PET-MAD, 6 runs (112 atoms): 2,393 to 4,398 s each on 4 vCPUs (AMD EPYC).", "r²SCAN relaxation of the glass in the DFT code, 6 runs (112 atoms): 117 to 2,294 s each on 16 vCPUs (AMD EPYC, Intel Xeon).", "levels of the glass in the DFT code, once with HSE06 and twice with dielectric-dependent PBE0, 6 runs (112 atoms): 257 to 358 s each on 16 vCPUs (AMD EPYC).", "melt and quench of the insulator on the channel with PET-MAD, 10 runs (292 atoms): 528 to 5,545 s each on 16 vCPUs (AMD EPYC, Intel Xeon).", "r²SCAN relaxation of the stack in the DFT code, 10 runs (388 atoms): 215 to 471 s each on 16 vCPUs (Intel Xeon)."]}